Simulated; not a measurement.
{"formula": "CoCuSb2", "space_group": "P-3m1", "property": "electric field gradients and quadrupole couplings", "method": {"name": "r²SCAN", "program": "dft", "known_error": "In our tests on 74 crystals, none a known magnet or with a U, 83 quadrupole couplings lay typically 10% from the measured ones, but small ones can be far off, and in four salts with nearly degenerate d orbitals Fe's Mössbauer splittings were mostly 1.6 to 3 times too large."}, "notes": ["The gradients are for atoms at rest. Vzz is the tensor's principal value of largest size. A coupling is the size of eQVzz/h, for the isotope's tabulated quadrupole moment Q (Stone, IAEA, INDC(NDS)-0833, 2021).", "Spin–orbit coupling is left out, which can move the gradients at and beside Sb. In our tests it moved some heavy elements' by next to nothing, and Bi's in Bi₂Se₃ by over half.", "The gradients are those of the magnetic state, whose order, uneven filling of the orbitals or slight distortion can give a site a gradient or an asymmetry that the structure's symmetry forbids. Where it makes a site's atoms differ, the largest is given. An NQR line leaves out the hyperfine field of that order, which would split it.", "The remaining notes are on the crystal's structure and ground state.", "r²SCAN puts the magnetic metals Cr, Fe and Co too low in energy beside many of their compounds, so one that has been made can seem unstable, most of all where that element is among its competing phases."], "caution": "Some of these results are doubtful; see the notes after them.", "values": {"sites": {"Co": {"Vzz_1e21_V_per_m2": 1.06, "asymmetry": 0.0, "isotope": "59Co", "quadrupole_coupling_size_MHz": 10.8, "highest_NQR_line_MHz": 2.31}, "Cu": {"Vzz_1e21_V_per_m2": -4.89, "asymmetry": 0.0, "Vzz_axis": "along c (towards a neighbouring Co)", "isotope": "63Cu", "quadrupole_coupling_size_MHz": 26.0, "highest_NQR_line_MHz": 13.0}, "Sb": {"Vzz_1e21_V_per_m2": 10.9, "asymmetry": 0.0, "isotope": "121Sb", "quadrupole_coupling_size_MHz": 143, "highest_NQR_line_MHz": 42.9}}}, "structure": {"cell": {"a": 4.003, "c": 5.143}, "sites": [["Co", "1a", 0, 0, 0], ["Cu", "1b", 0, 0, 0.5], ["Sb", "2d", "1/3", "2/3", 0.2203]], "relaxed_in": "r²SCAN", "starting_structure": "a calculated one, made by putting other elements into a structure from the Materials Project or the Crystallography Open Database and relaxing it with the learned potential PET-OMat"}, "ground_state": {"method": "r²SCAN", "program": "dft", "energy_above_hull_meV_per_atom": 91, "magnetic_order": "ferromagnetic", "kind_of_order_is_decided_in_this_method": false}, "notes_on_the_results": {"notes": ["By Löwdin's projections, Cu's d orbitals hold 9.72 electrons, and dxy + dx²−y² − (dxz + dyz)/2 − dz² is 0.00, with z along the axis of Vzz. These counts move charge from anions to cations, so they compare only between sites with like neighbours, and to about 0.03 electron. A positive imbalance makes Vzz more positive, but uneven p orbitals, which aren't counted, often outweigh it.", "At Co and Sb, a coarser mesh of k-points may change the gradient by up to a quarter, or by 0.04 × 10²¹ V/m² where it is small.", "The remaining notes are on the crystal's structure and ground state.", "The magnetic order is undecided, since the lowest states are too close to rank with confidence. DFT often gives a metal weak moments that the real one lacks, so this one's may not be real."]}, "run_times": {"this_property": ["r²SCAN single point with electric field gradients, 2 runs (4 atoms, spin-polarised): 37 s (6,174 k-points) and 2.5 min (16,896 k-points) on 16 vCPUs.", "r²SCAN single point (4 atoms, 3,757 k-points, spin-polarised): 31 s on 16 vCPUs (AMD EPYC).", "Together these used 58 vCPU-minutes."]}}